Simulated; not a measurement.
{"formula": "MgPt2Sn2", "space_group": "Pmmn", "property": "optical response and colour of a metal", "method": {"name": "r²SCAN", "program": "dft", "known_error": "In our tests on 21 metals, its reflectance near 633 nm missed the measured one by 4 percentage points in the median, but by 19 to 28 in copper, TiN and AuAl₂, and in an earlier test by 38 in VN."}, "notes": ["The spectrum is that of independent particles, without local fields or spin–orbit coupling. The free electrons' damping isn't calculated, but taken as 0.1 eV. The transitions between bands are smeared by 0.1 eV, and their lifetimes, which would smooth peaks and dips, are left out.", "A reflectance is a flat surface's at normal incidence, and the colour is that of its mirror reflection in daylight. They and ε are means over polarisations. The film is free-standing and has that mean ε, and the sunlight is AM1.5G. The sphere is far smaller than the wavelength, and a value for a range is a mean over photon energy.", "The lowest plasmon is taken as the first energy at which ε₁ rises through zero with an ε₂ under 2, or under 5 if that zero is sharp. The strongest peak of energy loss can lie far higher. Over 8 eV ε₁ often grazes zero, so the plasmon can be many eV wide, and another zero could have counted. Its energy hasn't been tested against measurement."], "values": {"unscreened_plasma_energy_of_free_electrons_eV": 5.4, "least_unscreened_plasma_energy_over_polarisations_eV": 3.59, "polarisation_of_plasmon_and_onset": "along a", "lowest_plasmon_eV": 15.15, "interband_onset_eV": null, "reflectance_percent": {"450 nm": 48, "550 nm": 60, "633 nm": 64, "650 nm": 65}, "permittivity_at_633_nm": {"ε1": -8.3, "ε2": 19}, "interband_ε2": {"0.5 eV": 39, "0.75 eV": 30, "1 eV": 30, "1.25 eV": 26, "1.5 eV": 25, "2 eV": 18, "3 eV": 10, "5 eV": 7.5}, "plasmonic_quality_−ε1/ε2_at_633_nm": 0.44, "colour_CIELAB": {"L*": 82, "a*": 0, "b*": 11, "C*": 11}, "sunlight_absorbed_by_an_opaque_piece_percent": 37, "daylight_through_a_10_nm_film_percent": 28, "width_of_hyperbolic_range_eV": 0.0, "absorption_of_a_small_sphere_in_water_um2_per_um3": {"400 to 700 nm": 20, "700 to 1350 nm": 4.8}, "mean_interband_ε2_from_800_to_2500_nm": 29}, "structure": {"origin_choice": 2, "cell": {"a": 4.472, "b": 4.603, "c": 9.591}, "sites": [["Mg", "2a", 0.25, 0.25, 0.1725], ["Pt", "2b", 0.25, 0.75, 0.3363], ["Pt", "2b", 0.25, 0.75, 0.9903], ["Sn", "2a", 0.25, 0.25, 0.492], ["Sn", "2a", 0.25, 0.25, 0.831]], "relaxed_in": "r²SCAN", "starting_structure": "a calculated one from the Alexandria database"}, "ground_state": {"method": "r²SCAN", "program": "dft", "energy_above_hull_meV_per_atom": 52, "magnetic_order": "none"}, "notes_on_the_results": {"notes": ["The free electrons' plasma energy is 5.40 eV (6.3 along a, 5.9 along b and 3.6 along c). The plasmon is given for light polarised along a, where the crystal conducts best. That polarisation's ε₁ first rises through zero at 2.89 eV, but with an ε₂ of 9.9 that is too damped to count as a plasmon. The lowest zero that is sharp, or has little loss, is the plasmon at 15.15 eV.", "For light polarised along a, the ε₂ of the transitions between bands is already over 1 at 0.3 eV, the lowest energy that is looked at, so no onset is given. A clear window, in which it stays under 1 just above the plasmon, is looked for only where the plasmon lies under 5 eV.", "At 633 nm, by axis, ε is −14 + 15i along a, −8.1 + 17i along b and −2.8 + 25i along c. Depending on the polarisation, it reflects 71% along a, 62% along b and 59% along c, a contrast of 12 points.", "The absorption of a small sphere of it in water has no strong, clear peak between 0.5 and 5 eV, but rises to 64 μm² per μm³ by 5 eV. The sphere's plasmon needs ε₁ near −3.5 and a small ε₂.", "From 4.09 eV to 5.02 eV, ε₁ is negative for one polarisation and positive for another, and that is the widest of several such stretches. But to count as hyperbolic it has to be larger in size than ε₂ in both, and no such range is 0.05 eV wide. Within that stretch it comes nearest at 4.56 eV, where ε is −0.28 + 8.1i along a, 0.55 + 7.8i along b and −2.4 + 7.8i along c."]}, "run_times": {"this_property": ["r²SCAN single point with independent-particle optics (10 atoms, 294 k-points, 147-point k-mesh for the optics, 154 bands, k·p interpolation between the k-points): 2.8 min on 4 vCPUs (AMD EPYC)."]}}